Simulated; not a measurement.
{"formula": "PdF5", "space_group": "C2/c", "property": "refractive index and optical absorption", "method": {"name": "r²SCAN+rVV10 by independent particles, moved to HSE06's gap, without excitons, local fields, phonons or spin–orbit coupling", "program": "dft", "known_error": "We have no test on magnets, and in our tests on 54 other crystals with direct gaps over 1.2 eV, it missed the refractive index measured below the gap by 3% on average."}, "notes": ["The onsets share the error of HSE06's gap. In our one test on a magnet of a 4d or 5d metal HSE06's gap was about 2 eV wider than the measured one, and in 44 magnetic insulators of 3d metals it missed by 0.7 eV on average.", "Coordinates of k are in the reciprocal axes of the conventional cell.", "The remaining notes are on the crystal's structure and ground state.", "Without a U, the gap in r²SCAN+rVV10 of a compound with moments on an open d shell can be several times too narrow.", "r²SCAN+rVV10 can choose the wrong magnetic order, or give one to a crystal that really has none."], "caution": "Some of these results are doubtful; see the notes after them.", "structure": {"cell": {"a": 9.327, "b": 4.782, "c": 7.022, "beta": 112.01}, "sites": [["Pd", "4a", 0, 0, 0], ["F", "4e", 0, 0.1798, 0.25], ["F", "8f", 0.0941, 0.319, 0.9497], ["F", "8f", 0.1934, 0.1514, 0.6448]], "relaxed_in": "r²SCAN+rVV10", "starting_structure": "a calculated one from the Alexandria database"}, "values": {"refractive_index_at_long_wavelengths": 2.6, "electronic_permittivity": 6.77, "refractive_index_at_589_nm": 2.12, "refractive_index_at_589_nm_by_polarisation": {"at 10° from c": 1.29, "along b": 1.92, "at 12° from a": 3.01}, "birefringence_at_long_wavelengths": 0.268, "birefringence_at_589_nm": 1.716, "abbe_number": null, "onset_of_direct_absorption_at_1_per_μm_eV": 1.45, "onset_above_band_gap_eV": 0.04, "onset_of_direct_absorption_at_10_per_μm_eV": 1.53, "direct_absorption_at_589_nm_per_μm": 24, "efficiency_of_an_ideal_solar_cell_0.5_μm_thick_by_direct_absorption_percent": 31.5}, "ground_state": {"method": "r²SCAN+rVV10", "program": "dft", "energy_above_hull_meV_per_atom": 34, "magnetic_order": "ferromagnetic"}, "notes_on_the_results": {"notes": ["Every transition is moved up by 1.24 eV, which makes the least direct gap 1.45 eV, as in HSE06. The band gap in HSE06 is 1.41 eV, and without phonons nothing is absorbed between the two.", "The transition across r²SCAN+rVV10's least direct gap, at a point near k = (0.47, 0.48, 0.18), is forbidden or nearly so: its Kane energy 2|p|²/m is under 0.01 eV. No transition at that point up to 3.0 eV higher has a mean Kane energy of 1 eV. But absorption is strong just above that gap, so the transition across the least direct gap doesn't describe the edge.", "The polarisations' onsets lie close together: their spread, from where one reaches 1 per μm to where all do, is 0.02 eV.", "Up to 8 eV, the mean ε₂, smoothed by 0.1 eV, has peaks of 8.7 at 1.8 eV, 7.6 at 2.5 eV, 5.5 at 6.3 eV and 9.9 at 7.0 eV.", "Light of 589 nm lies above the direct gap, so the index there is the real part of a complex one, which we haven't tested and which can change fast with the wavelength. The mean index doesn't rise from 656 nm to 486, where it is 3.05 and 2.23, so it has no Abbe number.", "Sunlight (AM1.5G) offers 32.5 mA/cm² above the band gap of 1.41 eV, of which a film 500 nm thick on a mirror, with no reflection at its front, absorbs 30.7. With only the radiative loss of a perfect absorber with that gap, a film's efficiency would be 31.5%. That is as uncertain as the absorption near the edge.", "The shift exceeds the gap that it corrects, so the strength of the absorption near the edge is uncertain. Where that absorption is strong, the index is uncertain too, even at long wavelengths. In a magnet one shift for all transitions is crude, and those within an ion's own shell, which colour many such crystals, are missing. Local fields would lower the index and the absorption most for light polarised perpendicular to its chains."]}, "run_times": {"this_property": ["HSE06 single point with band energies (12 atoms, 75 k-points, bands at 10 k-points, spin-polarised): 39 s on 16 vCPUs (AMD EPYC).", "r²SCAN+rVV10 single point with independent-particle optics (12 atoms, 320 k-points, 160-point k-mesh for the optics, 98 bands, k·p interpolation between the k-points, spin-polarised): 41 s on 16 vCPUs (AMD EPYC).", "r²SCAN+rVV10 single point with independent-particle optics (12 atoms, 320 k-points, 1 k-point for the optics, 25 empty bands, spin-polarised): 31 s on 16 vCPUs (AMD EPYC).", "Together these used 30 vCPU-minutes."]}}